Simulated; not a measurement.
{"formula": "MnPtSn", "space_group": "F-43m", "property": "relaxed structure and ground state", "method": {"name": "vdW-DF3-opt2", "program": "VASP 6.6.1", "in_general": "The crystal is relaxed with density functional theory in VASP, a plane-wave PAW code, using vdW-DF3-opt2, a nonlocal van der Waals functional, with spin. DFT starts from a learned potential's guess (PET-MAD or PET-OMat) where that lies near the starting structure, and from the starting structure too where the guess goes far. A few collinear magnetic orders are tried wherever a moment survives, and the relaxation keeps the starting symmetry unless such an order lowers it. All this is at 0 K, for perfectly ordered crystals, without zero-point energy, spin–orbit coupling or a Hubbard U. VASP gives the energies, forces and stresses, and our own optimiser moves the atoms and the cell, with the stress corrected for the finite cutoff.", "caveats": ["This functional's exchange is a GGA's, which makes a magnetic insulator's gap far too narrow, or closes it. In our test rev-vdW-DF2 gave NiCl₂ 1.0 eV, where HSE06 gave 4.2."]}, "notes": ["This functional's exchange is a GGA's, which makes a magnetic insulator's gap far too narrow, or closes it. In our test rev-vdW-DF2 gave NiCl₂ 1.0 eV, where HSE06 gave 4.2."], "values": {"volume_Å3_per_atom": 19.53, "density_g_per_cm3": 10.45, "formation_energy_eV_per_atom": -0.267, "band_gap_eV": 0.0, "magnetic_order": "ferromagnetic", "net_spin_moment_μB_per_formula_unit": 3.59, "largest_atomic_spin_moment_μB": 3.65}, "structure": {"cell": {"a": 6.165}, "sites": [["Mn", "4a", 0, 0, 0], ["Pt", "4c", 0.25, 0.25, 0.25], ["Sn", "4b", 0.5, 0.5, 0.5]], "relaxed_in": "vdW-DF3-opt2", "starting_structure": "a measured one from the Crystallography Open Database", "before_relaxation": {"space_group": "F-43m", "cell": {"a": 6.263}, "sites": [["Mn", "4a", 0, 0, 0], ["Pt", "4c", 0.25, 0.25, 0.25], ["Sn", "4b", 0.5, 0.5, 0.5]]}}, "measured": ["Measured at an unlisted temperature: a = 6.263 Å (Masumoto and Watanabe, Transactions of the Japan Institute of Metals, 1973; COD 1522488). The relaxed volume is 4.6% smaller."], "notes_on_the_results": {"notes": ["Relaxed MnPtSn: space group F-43m, 3 atoms in the primitive cell, 19.53 Å³ per atom, 10.45 g/cm³", "Neighbours: Mn has 4 Pt at 2.67 Å and 6 Sn at 3.08 Å. Pt has 4 Mn at 2.67 Å and 4 Sn at 2.67 Å. Sn has 4 Pt at 2.67 Å and 6 Mn at 3.08 Å.", "Formation energy: −0.267 eV per atom, from antiferromagnetic fcc Mn (space group Fm-3m, not its usual form), fcc Pt (space group Fm-3m) and white Sn (space group I4_1/amd; vdW-DF3-opt2 puts this form 13 meV per atom lower than grey Sn).", "Magnetism: ferromagnetic, with a net moment of 3.59 μB per formula unit (μ₀M = 0.714 T). The moments within atomic spheres, whose radii are about 0.4 of each atom's shortest bond and so grow with it, are Mn 3.65, Pt 0.05, Sn −0.08 μB.", "This is the lowest state found from five collinear starts. On the structure relaxed from parallel spins, rougher runs with fewer k-points give the states these energies in meV per Mn, by the share of Mn–Mn pairs that are opposed: parallel, 0; 1/4 at 4.36 Å and half at 6.17 Å, +26; half at 4.36 Å and all at 6.17 Å, +69; 2/3 at 4.36 Å and 1/3 at 6.17 Å, +89. With each relaxed and with the full k-points, the best other state of short period lies 63 meV per Mn higher. An order that turns over less often, as with two layers up and two down, or unevenly, as with one spin in four, lies closer to parallel spins, at +30 meV per Mn with the full k-points, but isn't counted as the best other state. The list leaves out further states, from +104 up.", "Band gap (vdW-DF3-opt2): none, so it is a metal. The density of states at the Fermi level, averaged over about 0.1 eV, is 0.67 per eV per atom. Its spin polarisation is 26%, in favour of the minority spin."]}, "run_times": {"this_calculation": ["VASP, vdW-DF3-opt2 single point, 9 runs (spin-polarised): from 25 s (3 atoms, 8×8×8 k-mesh, light settings) to 10 min (12 atoms, 432 k-points) on 16 vCPUs, summing to 25 min.", "The learned potential PET-OMat, finite-difference Hessian to precondition DFT's relaxation, 4 runs: from 14 s (3 atoms) to 18 s (12 atoms) on 4 vCPUs (AMD EPYC), summing to 63 s.", "VASP, vdW-DF3-opt2 relaxation, 4 runs (spin-polarised): from 2.8 min (3 atoms, 12×12×12 k-mesh, 3 steps) to 9.3 min (12 atoms, 100 k-points, 3 steps) on 16 vCPUs, summing to 20 min.", "VASP, vdW-DF3-opt2 single point with band energies (3 atoms, 12×12×12 k-mesh, bands at 72 k-points, spin-polarised): 81 s on 16 vCPUs (AMD EPYC).", "Together these used 12 vCPU-hours."]}}